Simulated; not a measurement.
{"formula": "Na2IrO3", "space_group": "C2/m", "property": "magnetic ground state among collinear orders", "method": {"name": "r²SCAN", "program": "The DFT code, and the DFT code for spin–orbit coupling, in r²SCAN's locally collinear form", "known_error": "On oxides and halides that come out as metals without a U in our tests, it told rightly whether a magnet has a net moment or is an antiferromagnet in 25 of 44, and gave moments to 32 of 38 that have no magnetic order. Its competing phases and elements may have used one too. Put on one zero, their energies agreed within 0.13 meV per atom in nine of ten, but about one magnetic run in fifty ended in another state."}, "notes": ["The moments are spins alone, and a site's is that within a sphere whose radius is about 0.4 of its atom's shortest bond. That holds only a third to three quarters of a 4d or 5d ion's spin.", "A label such as O1 counts that element's sites, in the structure's order.", "The values with spin–orbit coupling rest on a further run, with no atom moved and the spins started along c. All the others leave it out.", "The ground state's two gaps alone don't show whether spin–orbit coupling has inverted the bands.", "Without a U, r²SCAN can turn an insulating oxide or halide with moments into a metal.", "The magnetic orders were compared without spin–orbit coupling, which is strong on Ir, and can change which is lowest.", "r²SCAN can give a metal moments that are too large, or that the real one lacks, and can choose the wrong order."], "caution": "Some of these results are doubtful; see the notes after them.", "values": {"magnetic_order": "antiferromagnetic", "kind_of_order_is_decided_in_this_method": false, "net_moment_μB_per_formula_unit": 0.0, "site_moments_μB": {"Ir": [0.45, -0.45], "O1": [0.1, -0.1], "O2": [0.12, -0.12]}, "with_spin_orbit": {"sizes_of_spin_moments_μB": {"Ir": 0.34}}, "without_it_on_the_same_k_points": {"sizes_of_spin_moments_μB": {"Ir": 0.45}}, "list_of_orders": [{"order": "the ground state's order (spins opposed in none of the Ir–Ir pairs at 3.16 Å and all at 5.52 Å)", "energy_meV_per_magnetic_atom": -0.8}, {"order": "parallel spins", "energy_meV_per_magnetic_atom": 0}, {"order": "spins opposed in 1/3 of the Ir–Ir pairs at 3.16 Å and 3/4 at 5.52 Å", "energy_meV_per_magnetic_atom": 38}, {"order": "spins opposed in 1/3 of the Ir–Ir pairs at 3.16 Å and all at 5.52 Å", "energy_meV_per_magnetic_atom": 39}]}, "structure": {"cell": {"a": 5.471, "b": 9.458, "c": 5.545, "beta": 109.6}, "sites": [["Na", "2a", 0, 0, 0], ["Na", "2d", 0, 0.5, 0.5], ["Na", "4g", 0, 0.3404, 0], ["Ir", "4h", 0, 0.167, 0.5], ["O", "4i", 0.2025, 0, 0.707], ["O", "8j", 0.2456, 0.1848, 0.2948]], "relaxed_in": "r²SCAN", "starting_structure": "a calculated one from the Materials Project"}, "measured": ["The measured magnetic order is antiferromagnetic, in a zigzag pattern, at 1.5 K, by neutron scattering, on co-aligned single crystals (Bertin et al., arXiv:2602.14563, 2026).", "The measured ordered moment of its Ir atoms is 0.22 μB, at a low temperature, by neutron diffraction, on a single crystal (Ye et al., arXiv:1202.3995, 2012).", "A real order can be non-collinear, or repeat over a longer distance than any of the few arrangements that are calculated.", "An ordered moment that is measured by neutrons includes the orbital part, and in an antiferromagnet is lowered by zero-point fluctuations of the spins, while a calculated one is the spin within a sphere."], "ground_state": {"method": "r²SCAN", "program": "The DFT code, and the DFT code for spin–orbit coupling, in r²SCAN's locally collinear form", "energy_above_hull_meV_per_atom": 8}, "notes_on_the_results": {"notes": ["By their coarse meshes of k-points, the list's energies can be several meV off.", "The magnetic order is undecided, since the lowest states are too close to rank with confidence. One of them has a net moment of 1.0 μB per formula unit, and the values are for another. Spins are parallel out to 5.47 Å, and opposed in all of the Ir–Ir pairs at 5.52 Å and in all at 5.54 Å. The spins form alternating (001) layers, 5.2 Å apart.", "This is the lowest state found from 14 collinear starts. The list's distances and energies, per Ir, are from rougher runs with fewer k-points, on the structure relaxed from parallel spins. With the full k-points, and relaxed only where that promised a gain, this state lies 0.9 meV per Ir below parallel spins. Relaxing this order promised next to no gain, so its structure is the one to which the parallel start relaxed. The list leaves out further states, from +40 up.", "The run with the coupling has a gap of 0.18 eV, and the ground state has none without it, where one under 0.05 eV counts as none. The spins' common axis was held where it started, and another may be lower in energy.", "With spin–orbit coupling, Ir's spin density can point many ways within each atom, and r²SCAN has no unique form for that. The run with it takes the locally collinear form, which follows the spin's direction at each point. The gap and Ir's spin can depend strongly on that choice, and on the code. The projected form, which is the DFT code's default and takes only the spin along one axis, tends to give narrower gaps, and the multicollinear form wider ones. None is known to be the most accurate.", "The integral of the spin density's size, whatever its direction, is 0.96 μB per formula unit with the coupling and 1.02 without it."]}}